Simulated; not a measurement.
{"formula": "RbMg4Sb3", "space_group": "P4/mmm", "property": "spin–orbit splittings at the band edges", "method": {"name": "r²SCAN with spin–orbit coupling", "program": "dft", "known_error": "In our tests on 11 semiconductors with no atom heavier than tellurium, r²SCAN's split-off energies were typically 5% under the measured ones (in Carrier and Wei, arXiv:cond-mat/0403409), while its gaps are usually too narrow, and its spin splittings have had only one test against measurement (Sakano et al., arXiv:1205.3005)."}, "notes": ["The bands, and so the gap, were made self-consistent with spin–orbit coupling, with no atom moved.", "The crystal has an inversion, which with time reversal keeps every level twofold, so no band's spins are split.", "The remaining notes are on the crystal's structure and ground state.", "Without spin–orbit coupling, a narrow gap in r²SCAN+rVV10 of a compound of Sb, Te, Hg or Tl can be too wide as well as too narrow."], "structure": {"cell": {"a": 4.693, "c": 11.161}, "sites": [["Rb", "1a", 0, 0, 0], ["Mg", "4i", 0, 0.5, 0.3368], ["Sb", "1b", 0, 0, 0.5], ["Sb", "2h", 0.5, 0.5, 0.1981]], "relaxed_in": "r²SCAN+rVV10", "starting_structure": "a calculated one, made by putting other elements into a structure from the Materials Project or the Crystallography Open Database and relaxing it with the learned potential PET-OMat"}, "values": {"r²SCAN_gap_without_the_coupling_eV": 1.12, "r²SCAN_gap_with_the_coupling_eV": 1.03, "valence_top_at": "Γ", "conduction_bottom_at": "M", "valence_spin_splitting_meV": 0, "valence_spin_splitting_coefficient_α_eV_Å": 0, "conduction_spin_splitting_meV": 0, "conduction_spin_splitting_coefficient_α_eV_Å": 0}, "ground_state": {"method": "r²SCAN+rVV10", "program": "dft", "energy_above_hull_meV_per_atom": 0, "magnetic_order": "none"}, "notes_on_the_results": {"notes": ["Without the coupling, neither edge is a threefold level that lies clear of the other bands, so no split-off energy is given."]}, "run_times": {"this_property": ["r²SCAN single point, 2 runs (8 atoms): 6 s (36 k-points) and 7 s (192 k-points) on 4 vCPUs (AMD EPYC).", "r²SCAN single point with band energies, 2 runs (8 atoms, 36 k-points): 9 s (bands at 27 k-points) and 13 s (bands at 40 k-points) on 4 vCPUs (AMD EPYC).", "r²SCAN+SOC single point with band energies (8 atoms, 36 k-points, with a search for the band edges over many further k-points): 6 s on 16 vCPUs (AMD EPYC).", "Together these used 3.9 vCPU-minutes."]}}